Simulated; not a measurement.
{"subject": "Diffusion of one Ru adatom on one layer of pseudomorphic Cu on W(110)", "series": ["Adatoms on one layer of pseudomorphic Cu on W(110), in which the adatom changes", "Ru adatoms on W(110), with a pseudomorphic cap beneath them, in which the cap changes"], "substrate": "The cell has Cu₁₆W₄₈ and one adatom, in 10.95 × 10.95 Å at 109°, and is 22.2 Å high. It was cut from the bcc crystal (a = 3.162 Å in r²SCAN+rVV10), with close-packed rows along x, and its lowest 32 atoms are held. The added element's arrangement is a chosen model, begun on the sites that continue the metal's own stacking, and wasn't compared with others, such as mixed, clustered or misfitted ones. The clean slab was relaxed in each semilocal method, also from one random shake, which found nothing lower by over 0.02 eV. No other reconstruction was tried, whatever the real face does.", "method": {"r²SCAN+rVV10": "Plane-wave PAW in the DFT code, with a cutoff of 450 eV (the middle of a smooth one), 3 × 3 k-points centred on Γ, Gaussian smearing of 0.15 eV extrapolated to zero, and a dipole correction. Spin is collinear, with a free moment. Each site and saddle is converged to 0.03 eV/Å on DFT's own forces, and each saddle's DFT curvature along its path is negative or nearly zero, unless a doubt says otherwise. Forces had an SCF tolerance of 1e-6 eV an atom, which is looser than the default. Each energy had the default, and the program's search for lower electronic states.", "PBEsol": "Converged in the same way at its own lattice constant (-0.2%), with a cutoff of 420 eV. Its points began at r²SCAN+rVV10's, and it had no search of its own for other sites or paths.", "RPBE": "Converged in the same way at its own lattice constant (+1.1%), with a cutoff of 420 eV. Its points began at r²SCAN+rVV10's, and it had no search of its own for other sites or paths.", "search": "The learned potential PET-MAD-S v1.6.0 and then PET-OMat-S v1.0.0, corrected to this case's 12 r²SCAN+rVV10 points, proposed the structures. From 6 unlike places it found 0 sites and traced 0 paths between sites. Exchange with the surface's atoms isn't covered. Every energy here is DFT's, but which sites a saddle joins, and the stability of each point in other directions, rest on that corrected potential.", "left_out": "The energies have no zero-point or thermal part, and no spin–orbit coupling. The cell is neutral, and the surface has no defects but those named."}, "known_errors": ["No measurement on a strained, capped, alloyed or partly covered metal was compared. Against 87 measured barriers on flat faces, mostly of metals, r²SCAN+rVV10's median error is 26% (0.08 eV), more often too high than too low, which misses our mark of 20%. Between cases that share an adatom or a substrate and differ by over 0.1 eV, it has the right order in 169 of 186 pairs, with a mean error of 47% of the mean difference. The measurements have errors too, and those of different laboratories sometimes differ severalfold. On the 67 that all three have, the median errors are 25% in r²SCAN+rVV10, 26% in PBEsol and 19% in RPBE.", "Against 26 measured adsorption energies of metal atoms, nearly all on metals, r²SCAN+rVV10's median error is 26% (0.53 eV; always guessing the measured median gives 15%), and it binds too strongly in 21. That misses our mark of 10%.", "A harder search from other starts, begun on another potential, was made for 24 random cases of this sort. It changed none of 31 barriers by over 0.03 eV, and 2 more had a value in only one of the searches. Rearranged structures are only met by chance, and it met one over 0.1 eV below the usual search's lowest in 1 of those cases. In one its lowest site was 1.6 eV (20%) higher.", "In 15 random cases on flat metals, two more layers with a finer k-mesh and more vacuum changed barriers by a mean of 0.01 eV (2% of their mean size) and at most 0.03 eV, and adsorption energies by a mean of 0.04 eV (1% or less of their mean size) and at most 0.14 eV. In 1 case the larger cell gave no barrier. In one more the two cells' lowest sites were unlike structures, 2.8 eV apart.", "In 11 random cases on flat metals, a wider cell changed barriers by a mean of 0.01 eV (3% of their mean size) and at most 0.07 eV, and adsorption energies by a mean of 0.04 eV (1% of their mean size) and at most 0.11 eV. In one more the two cells' lowest sites were unlike structures, 1.1 eV apart."], "meanings": "An adsorption energy is from the clean slab and the free atom, and is negative where the atom binds. A barrier for hopping is the highest saddle on the lowest route that was found from the adatom's lowest site to a copy of it, less that site's energy. A structure counts as rearranged, and not as a site, if an atom of the slab has left its place, or if the adatom lies over 2 Å below where it would touch the slab from above (by covalent radii).", "energies_eV": {"adsorption energy in the rearranged structure": {"r²SCAN+rVV10": -6.253, "PBEsol": -7.285, "RPBE": -5.692}}, "not_found": ["r²SCAN+rVV10 has no barrier for hopping in the easiest direction, as the starts that were followed sank or reacted on the learned potential. That is no proof that DFT has no site on the surface."], "agreement_between_methods": ["They agree on the sign of each energy that more than one of them gives."], "sites_and_saddles_in_r²SCAN+rVV10": {"rearranged structure": {"nearest_neighbours_A": "2 W at 2.48, 1 Cu at 2.59, 1 W at 2.74", "height_over_the_clean_slab's_outermost_atom_A": -0.03, "most_displaced_atom_of_the_slab": "Cu, by 2.82 Å, with its neighbours 2 Cu at 2.33, 1 Cu at 2.56, 1 Ru at 2.59 Å", "adatom's_Bader_charge_e": -0.5, "adatom's_Hirshfeld_moment_muB": 0.0, "change_in_the_work_function_eV": -0.05, "atoms_around_the_adatom_A": "Ru 0.00 0.00 0.00; W 1.15 1.10 -1.91; W -0.65 -1.45 -1.91; Cu -1.73 1.22 1.50; W -1.61 1.14 -1.90; Cu 1.08 -2.61 0.02; Cu 2.83 -0.15 0.02; Cu -2.82 -0.24 0.06; Cu -0.71 2.74 0.06; Cu -1.69 -2.67 0.06; Cu 1.96 2.49 0.06; W 2.08 -1.47 -2.00; W 0.24 -0.17 -4.17"}}, "clean_surface": {"work_function_eV": {"r²SCAN+rVV10": 4.49, "PBEsol": 4.53, "RPBE": 4.23}, "top_layer's_d_band_centre_from_the_Fermi_level_eV": {"r²SCAN+rVV10": {"Cu": -2.51}}}, "free_atom": {"moment_muB": {"r²SCAN+rVV10": 4.0, "PBEsol": 4.0, "RPBE": 4.0}}, "run_times": ["r²SCAN+rVV10 relaxation of a bulk metal in the DFT code (1 atoms): 9 s on 8 vCPUs (AMD EPYC).", "r²SCAN+rVV10 relaxation of a clean slab (64 atoms): 392 s on 16 vCPUs (AMD EPYC).", "search for sites and paths on the learned potential PET-MAD-S v1.6.0 (65 atoms): 80 s on 8 vCPUs (Intel Xeon).", "r²SCAN+rVV10 single points that steer the search in the DFT code, 5 runs (65 atoms): 134 to 840 s each on 16 vCPUs (AMD EPYC, Intel Xeon).", "search for sites and paths on the learned potential PET-OMat-S v1.0.0, corrected to the DFT points so far, 3 runs (65 atoms): 28 to 294 s each on 8 vCPUs (AMD EPYC, Intel Xeon).", "r²SCAN+rVV10 points that settle a minimum, and its search for lower states, in the DFT code (65 atoms): 811 s on 16 vCPUs (Intel Xeon).", "r²SCAN+rVV10 single point of a clean slab, with the search for lower states, in the DFT code (64 atoms): 728 s on 16 vCPUs (Intel Xeon).", "r²SCAN+rVV10 states of a free atom in the DFT code (1 atoms): 40 s on 8 vCPUs (AMD EPYC).", "PBEsol relaxation of a bulk metal in the DFT code (1 atoms): 8 s on 8 vCPUs (AMD EPYC).", "PBEsol relaxation of a clean slab, 2 runs (64 atoms): 21 to 211 s each on 16 vCPUs (AMD EPYC).", "PBEsol single point of a clean slab, with the search for lower states, in the DFT code (64 atoms): 286 s on 16 vCPUs (Intel Xeon).", "PBEsol states of a free atom in the DFT code (1 atoms): 14 s on 8 vCPUs (AMD EPYC).", "PBEsol points that settle a minimum, and its search for lower states, in the DFT code (65 atoms): 590 s on 16 vCPUs (AMD EPYC 9755).", "RPBE relaxation of a bulk metal in the DFT code (1 atoms): 7 s on 8 vCPUs (AMD EPYC).", "RPBE relaxation of a clean slab, 2 runs (64 atoms): 25 to 225 s each on 16 vCPUs (AMD EPYC).", "RPBE single point of a clean slab, with the search for lower states, in the DFT code (64 atoms): 258 s on 16 vCPUs (AMD EPYC).", "RPBE states of a free atom in the DFT code (1 atoms): 16 s on 8 vCPUs (AMD EPYC).", "RPBE points that settle a minimum, and its search for lower states, in the DFT code (65 atoms): 460 s on 16 vCPUs (AMD EPYC)."]}